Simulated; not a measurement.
{"formula": "Mo2N", "space_group": "I4_1/amd", "property": "the elastic constants, and the bulk, shear and Young's moduli", "method": {"name": "small strains, starting from the crystal as relaxed in r²SCAN+D3", "program": "our DFT code", "run_in": "r²SCAN+D3", "as_run": ["Our DFT code strained the relaxed crystal, in r²SCAN+D3."], "in_general": "The cell is strained slightly along each independent direction, its atoms are relaxed, and the elastic constants are read from the stresses, in the ground state's own method and magnetic order. The moduli are Hill's means for a dense polycrystal at 0 K. They say how a perfect crystal gives at first, and nothing of when it yields or breaks. Our DFT code, VASP or ABINIT gives the forces and stresses, and our own scripts fit the constants to them. Outside our DFT code they also relax the atoms, and they correct VASP's stress for its cutoff."}, "notes": ["Our DFT code strained the relaxed crystal, in r²SCAN+D3."], "caution": "Some of these results are doubtful; see the notes after them.", "values": {"bulk_modulus_in_GPa": 328, "shear_modulus_in_GPa": 98, "Young's_modulus_in_GPa": 266}, "structure": {"origin_choice": 2, "cell": {"a": 4.241, "c": 7.887}, "sites": [["Mo", "8e", 0, 0.25, 0.139], ["N", "4a", 0, 0.75, 0.125]], "relaxed_in": "r²SCAN+D3", "starting_structure": "a measured one from the Crystallography Open Database"}, "notes_on_the_results": {"notes": ["Elastic constants in GPa (atoms relaxed under strains of about 2%, x along a and y in the plane of a and b): C₁₁ = 586, C₁₂ = 165, C₁₃ = 253, C₃₃ = 437, C₄₄ = 48.0, C₆₆ = 166.", "A polycrystal, by Hill's mean: bulk modulus 328 GPa, shear modulus 97.6 GPa, Young's modulus 266 GPa, Poisson's ratio 0.36. The crystal is so anisotropic that the mean is only a rough guide, since Reuss's and Voigt's bounds put the shear modulus between 80.3 and 115 GPa.", "The constants are rough, as the different strains' results disagree by up to 34 GPa."], "on_the_method": {"caveats": ["The constants are rough, as the different strains' results disagree by up to 34 GPa."]}}, "run_times": {"this_calculation": ["Our DFT code, r²SCAN+D3 relaxation in a fixed cell for the elastic constants, 4 runs (6 atoms, 16×16×16 k-mesh): from 21 s (3 steps) to 1.7 min (9 steps) on 16 vCPUs (AMD EPYC), summing to 3.8 min."]}}